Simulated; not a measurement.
{"formula": "Y2NiOs3", "space_group": "R-3m", "property": "band gap", "method": {"name": "HSE06, without phonons or spin–orbit coupling", "program": "dft", "known_error": "In our tests HSE06 closed several narrow gaps, of up to 0.3 eV, and an optical one of 0.75 eV. A zero can also be false where the real crystal has a lower symmetry."}, "values": {"band_gap_eV": 0.0, "band_gap_with_spin_orbit_eV": null}, "structure": {"cell": {"a": 5.224, "c": 13.13}, "sites": [["Y", "6c", 0, 0, 0.377], ["Ni", "3a", 0, 0, 0], ["Os", "9d", 0.5, 0, 0.5]], "relaxed_in": "r²SCAN", "starting_structure": "a calculated one from the Alexandria database"}, "ground_state": {"method": "r²SCAN", "program": "dft", "energy_above_hull_meV_per_atom": 0, "band_gap_eV": 0.0, "band_gap_with_spin_orbit_eV": 0.0, "magnetic_order": "none"}, "notes_on_the_results": {"notes": ["HSE06 with spin–orbit coupling wasn't run, since so plain a metal would have no gap with it either."]}, "run_times": {"this_property": ["HSE06 single point with band energies (6 atoms, 5×5×5 k-mesh, bands at 6 k-points): 28 s on 16 vCPUs (Intel Xeon)."]}}